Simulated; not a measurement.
{"formula": "NiPt", "space_group": "I4_1/amd", "property": "magnetic moments under pressure", "method": {"name": "r²SCAN, from cells of slightly less and more volume with the shape and atoms relaxed, at 0 K", "program": "dft", "known_error": "In our tests of r²SCAN on three strongly magnetic metals, the net moment's fall with pressure was within 12% of the measured one in two of them, but three times too small in YFe₂, and in 29 crystals whose d ln m/d ln V was 1 or more, another meta-GGA found no magnetic order in half, and typically differed by a factor of two in the rest."}, "notes": ["The values leave out spin–orbit coupling.", "The remaining notes are on the crystal's structure and ground state.", "r²SCAN can give a metal moments that are too large, or that the real one lacks, and can choose the wrong order."], "caution": "The crystal's structure or ground state is in some doubt; see the notes after the results.", "structure": {"origin_choice": 2, "cell": {"a": 3.712, "c": 7.631}, "sites": [["Ni", "4a", 0, 0.75, 0.125], ["Pt", "4b", 0, 0.25, 0.375]], "relaxed_in": "r²SCAN", "starting_structure": "a calculated one from the Alexandria database"}, "values": {"log_moment_slope_with_log_volume": 0.78, "hydrostatic_bulk_modulus_GPa": 234}, "ground_state": {"method": "r²SCAN", "program": "dft", "energy_above_hull_meV_per_atom": 39, "magnetic_order": "ferromagnetic"}, "notes_on_the_results": {"notes": ["With 2% less and more volume (steps of 0.02 in ln V), and the shape and atoms relaxed, in the same magnetic order, the pressure changes by +4.93 and −4.44 GPa, which is a bulk modulus of 234 GPa. Each 1% of volume changes a by 0.36% and c by 0.29%.", "The integral of the spin density's size, which is 0.74 μB per atom, changes by −1.57% when squeezed and by +1.54% when stretched, so d ln m/d ln V is 0.78. The net moment changes by −0.017 and +0.017 μB per formula unit.", "The remaining notes are on the crystal's structure and ground state.", "The crystal lies 39 meV per atom above another structure of this formula, one from the Materials Project in space group P4/mmm."]}, "run_times": {"this_property": ["r²SCAN relaxation in a fixed cell, 5 runs (4 atoms, 3,888 k-points, spin-polarised, 1 step): 9 to 15 s each on 16 vCPUs (AMD EPYC), summing to 55 s."]}}